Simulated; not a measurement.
{"formula": "Cu2CdSnSe4", "space_group": "I-42m", "property": "Mössbauer parameters", "of": {"nucleus": "119Sn"}, "method": {"name": "r²SCAN", "program": "dft", "known_error": "In our tests its isomer shifts missed 27 measured ones by 0.12 mm/s on average, and its splittings were typically a quarter off, and too large for tin(II)."}, "notes": ["The parameters are for atoms at rest. The splitting has the sign of eQVzz, for the excited nucleus's tabulated quadrupole moment Q of −132 mb (Stone, IAEA, INDC(NDS)-0833, 2021).", "The isomer shift is against CaSnO₃ or SnO₂, from the density at the nucleus by a straight line that is fitted to measured shifts. How well it ranks similar crystals hasn't been tested.", "Spin–orbit coupling is left out, which can move the gradients at and beside Sn. In our tests it moved some heavy elements' by next to nothing, and Bi's in Bi₂Se₃ by over half.", "The remaining notes are on the crystal's structure and ground state.", "r²SCAN puts Cu's and Ag's filled d levels too high, so such a compound's gap is typically 0.6 to 1.1 eV too narrow, and can close."], "values": {"sites": {"Sn": {"isomer_shift_mm_per_s": 1.9, "quadrupole_splitting_mm_per_s": 0.09, "Vzz_1e21_V_per_m2": -1.11, "asymmetry": 0, "Vzz_axis": "along c"}}}, "structure": {"cell": {"a": 5.853, "c": 11.466}, "sites": [["Cu", "4d", 0, 0.5, 0.25], ["Cd", "2a", 0, 0, 0], ["Sn", "2b", 0, 0, 0.5], ["Se", "8i", 0.2441, 0.2441, 0.3595]], "relaxed_in": "r²SCAN", "starting_structure": "a measured one from the Crystallography Open Database"}, "ground_state": {"method": "r²SCAN", "program": "dft", "energy_above_hull_meV_per_atom": 7, "magnetic_order": "none"}, "notes_on_the_results": {"notes": ["By Löwdin's projections, Sn's valence shell holds 1.35 s and 2.02 p electrons, of which the p orbital along the axis of Vzz holds 0.66 electrons, and the two across it 0.68 each on average. These counts move charge from anions to cations, so they compare only between sites with like neighbours, and to about 0.03 electron. So small an imbalance says little about the gradient. In a few test crystals an s electron was worth about +3.6 mm/s of shift, and a p electron −0.4."]}, "run_times": {"this_property": ["r²SCAN single point with electric field gradients (8 atoms, 2,025 k-points): 26 s on 16 vCPUs (AMD EPYC).", "r²SCAN single point with electric field gradients (8 atoms, 972 k-points): 18 s on 4 vCPUs (AMD EPYC).", "r²SCAN single point (8 atoms, 432 k-points): 34 s on 4 vCPUs (AMD EPYC).", "Together these used 10 vCPU-minutes."]}}